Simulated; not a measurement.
{"material": "amorphous SiO₂/largely crystalline HfO₂ with an oxide layer of 50% La and 50% Lu, at 3.6×10¹⁴ cations/cm²", "family": "thinner and thicker dipole layers between amorphous silica and largely crystalline hafnia", "design": {"dopant": "Lu", "codopant": "La", "share": 50, "cations": 4}, "added_cations_1e14_per_cm2": {"La": 1.81, "Lu": 1.81}, "method": "Learned potentials made this structure. NEP89 quenched the two films, and PET-MAD relaxed them, and then, with every mass set to 25 u, melted the middle of the stack at 5000 K, held it at 3200 K for 4.5 ps, cooled it to 1400 K in 9 ps and then to 100 K, and relaxed it. r²SCAN at 500 eV (PAW, Γ point, dipole correction) then relaxed it for up to 12 steps, towards 0.12 eV/Å. Atoms tagged 0 stayed where the potentials put them, and those tagged 2 moved as one body. The undoped stacks' and crystalline oxides' values were calculated beforehand in the DFT code, with the same PAW files. A threshold shift is the vacuum step of a blank, which is the same stack with a layer of HfO₂, less this stack's. The blank's layer has as many cations as this one. What HSE06 adds to the blank is taken from a blank with eight. No cell was tested for whether bonds still join the silica to the hafnia.", "check_against_measurements": "At this dose the method failed its check. With La, Al and Y, mean shifts from the blank were 0.165 V off, where predicting no shift gives 0.166, though the three came out in the measured order. From the stack with no layer, which wasn't the check's zero, they were 0.05 V off. The measured values were interpolated or scaled from other doses, and the other elements and quantities are unchecked at this one. Measured with La alone, in other stacks: −55 mV for each 10¹⁴/cm² (Suarez-Segovia et al., IEEE Electron Device Letters), and −0.35 V from a cap of unknown dose (Sato et al., VLSI Symposium 2008). No measured shift was compared for Lu.", "limits": "There is no silicon channel, gate metal or fixed charge, and the layer was put at the interface by hand. The potentials have no explicit long-range electrostatics. PET-MAD's energies favour large dipoles more than r²SCAN's do, so it probably exaggerates differences between layers. The slab's free faces can set its gap. The melt's height is fixed by an assumed volume for each oxide, which the added thickness mostly repeats.", "note": "This is one small glass. Its step scatters from glass to glass by 0.6 to 1.2 V, depending on the layer, so only the mean of many is a prediction. A state's shares are as the DFT code divides it among the atoms, and another division would give other shares.", "zero_of_the_shifts": "The blank only adds HfO₂ to HfO₂, which should shift nothing, yet its vacuum step lies 0.21 ± 0.05 V from that of the stack with no layer, for an unknown cause. So the zero of these shifts is unsure by about that much, and those from the blank were mostly more negative than the measured ones.", "threshold_shift_of_all_cells_V": {"mean": -0.319, "standard_error": 0.07, "cells": 128, "mean_from_the_stack_with_no_layer": -0.106}, "r2SCAN": {"vacuum_step_hafnia_less_silica_eV": -1.696, "slab_gap_eV": 3.825, "highest_filled_state_shares": {"O": 0.94, "Si": 0.02, "Hf": 0.01, "La": 0.01, "Lu": 0.02}, "lowest_empty_state_shares": {"O": 0.39, "Si": 0.0, "Hf": 0.61, "La": 0.0, "Lu": 0.0}, "threshold_shift_V": -0.01, "largest_force_left_eV_per_angstrom": 0.092, "dopants": {"La": {"effective_coordination_number": 4.96, "oxygen_bond_angstrom": 2.407, "share_of_its_oxygens_on_Si": 0.73, "share_of_its_oxygens_on_Hf": 0.45}, "Lu": {"effective_coordination_number": 5.69, "oxygen_bond_angstrom": 2.248, "share_of_its_oxygens_on_Si": 0.36, "share_of_its_oxygens_on_Hf": 0.73}}, "Si_O_Si_bridges": 42, "oxygens_on_one_Si": 12, "O_O_bonds": 0}, "structure_from_the_learned_potentials": {"cell_angstrom": [10.5, 10.5, 28.0], "elements": "O O O O O Si Si O Si Si Si Si O O O O O O Si O O O Si O Si Si O Si Si O O O O O O Si O O O O Si O O O O Si Si Si O O O Si Si Si O O O O O O O Si O O O Si O O Si Si O O Hf Hf O Hf Hf O Hf O O O O O Hf O O O O Hf O O Hf Hf Hf Hf Hf O Hf O O Hf Hf O O O O O O O O Hf O O Hf O Hf O O O O O Hf O O Hf O O O O O Hf O O O O Hf O Hf O O O Hf O La O O Lu O O O La O Lu", "tags": "1110001010101101001111000100110001011100111010110101001111011100011100002121211222111211111221211111222121112222222222212111111221222111211212221111111111", "positions_angstrom": [[7.397, 0.655, 9.863], [1.266, 7.964, 9.663], [8.12, 8.214, 12.275], [3.056, 2.138, 5.344], [9.836, 2.84, 7.637], [6.588, 8.017, 8.593], [0.535, 6.545, 9.924], [6.633, 6.939, 7.389], [2.812, 8.25, 9.371], [5.746, 5.693, 6.901], [7.49, 5.16, 13.706], [9.728, 3.36, 6.082], [9.436, 9.696, 10.5], [0.81, 3.215, 12.185], [7.892, 8.933, 8.439], [2.154, 0.92, 11.755], [4.562, 0.267, 6.511], [6.863, 2.815, 7.577], [6.932, 7.245, 11.66], [2.557, 3.353, 10.589], [6.618, 1.834, 12.197], [6.654, 7.327, 10.057], [1.737, 2.535, 6.178], [1.404, 1.349, 7.254], [3.181, 6.99, 6.757], [1.926, 4.391, 11.692], [0.522, 5.616, 8.586], [4.098, 9.515, 7.378], [9.58, 8.487, 11.565], [3.782, 9.36, 13.137], [2.936, 9.624, 8.529], [5.341, 8.984, 8.267], [10.031, 4.957, 6.207], [1.306, 5.693, 11.032], [1.696, 6.51, 6.356], [1.501, 2.124, 10.994], [3.678, 8.314, 10.702], [0.17, 8.886, 12.678], [3.284, 7.019, 8.391], [5.412, 4.876, 8.263], [6.958, 2.208, 13.77], [0.527, 1.758, 9.756], [7.212, 5.742, 12.175], [1.871, 3.975, 6.946], [6.918, 6.38, 14.645], [6.883, 3.196, 5.982], [0.456, 9.184, 14.311], [3.117, 4.684, 14.473], [3.531, 8.483, 6.255], [3.174, 3.082, 14.661], [0.426, 2.668, 5.222], [4.583, 9.106, 11.776], [5.512, 3.273, 8.377], [0.095, 1.511, 8.209], [2.858, 4.929, 12.861], [9.705, 7.086, 10.683], [1.807, 5.162, 15.313], [9.016, 4.856, 14.132], [6.562, 4.777, 5.852], [5.183, 10.494, 11.121], [8.495, 1.958, 14.155], [8.533, 10.176, 9.247], [9.449, 0.382, 8.111], [4.343, 6.039, 6.177], [8.344, 2.953, 5.374], [6.183, 1.269, 10.747], [5.578, 2.516, 9.845], [5.641, 7.974, 12.313], [0.892, 5.282, 7.047], [4.426, 1.811, 6.135], [4.299, 2.592, 7.558], [5.72, 2.302, 5.287], [7.337, 1.804, 22.348], [0.333, 2.864, 18.599], [2.084, 0.66, 22.768], [1.861, 0.22, 17.132], [3.837, 1.811, 22.348], [3.678, 0.06, 16.254], [9.093, 0.318, 17.538], [2.081, 5.914, 22.776], [0.334, 3.064, 20.769], [9.084, 8.354, 22.717], [1.97, 4.246, 19.048], [2.102, 6.963, 18.929], [2.002, 5.587, 17.318], [5.589, 0.66, 22.771], [6.59, 3.806, 13.917], [5.724, 8.951, 15.361], [7.526, 1.516, 16.968], [7.255, 2.902, 18.518], [9.011, 9.506, 19.128], [0.332, 5.589, 20.961], [3.832, 7.064, 22.345], [3.878, 3.075, 18.634], [9.085, 9.722, 21.239], [5.798, 0.374, 16.472], [7.261, 8.166, 18.653], [3.549, 7.212, 16.86], [7.59, 8.191, 15.273], [7.381, 4.366, 17.129], [9.082, 5.912, 22.778], [0.334, 1.807, 22.348], [5.586, 9.725, 21.243], [5.622, 6.904, 18.522], [5.584, 5.916, 22.775], [2.213, 1.782, 18.375], [3.816, 4.481, 17.231], [5.273, 1.789, 17.95], [7.337, 0.339, 20.95], [5.584, 3.102, 22.723], [9.085, 3.099, 22.731], [2.084, 9.728, 21.239], [2.081, 8.355, 22.711], [0.333, 8.315, 20.758], [7.335, 7.061, 22.348], [0.333, 0.342, 20.953], [9.084, 4.471, 21.256], [7.344, 3.062, 20.769], [5.58, 8.356, 22.717], [5.536, 9.42, 19.003], [3.835, 8.316, 20.759], [9.033, 6.969, 19.028], [0.334, 8.055, 18.665], [0.177, 1.542, 16.915], [9.09, 1.74, 18.947], [9.072, 5.547, 17.586], [9.412, 8.941, 14.909], [7.339, 8.311, 20.761], [3.833, 5.588, 20.962], [0.234, 9.503, 17.261], [3.838, 0.342, 20.955], [5.584, 4.476, 21.253], [2.086, 3.102, 22.723], [5.629, 4.056, 19.184], [1.056, 0.205, 14.711], [9.07, 4.223, 19.127], [0.332, 7.063, 22.345], [2.267, 9.531, 18.84], [3.891, 8.062, 18.671], [9.083, 0.655, 22.769], [7.483, 9.525, 17.003], [7.336, 5.588, 20.962], [2.081, 4.475, 21.252], [3.836, 3.064, 20.766], [10.356, 3.12, 14.699], [0.13, 4.181, 17.08], [7.688, 7.013, 16.906], [3.728, 7.892, 14.789], [5.887, 1.321, 14.697], [1.659, 8.228, 14.797], [4.325, 5.735, 14.801], [3.212, 1.008, 13.794], [0.241, 6.699, 17.16], [5.596, 5.647, 16.694]]}, "structure_after_r2SCAN": {"cell_angstrom": [10.5, 10.5, 28.0], "elements": "O O O O O Si Si O Si Si Si Si O O O O O O Si O O O Si O Si Si O Si Si O O O O O O Si O O O O Si O O O O Si Si Si O O O Si Si Si O O O O O O O Si O O O Si O O Si Si O O Hf Hf O Hf Hf O Hf O O O O O Hf O O O O Hf O O Hf Hf Hf Hf Hf O Hf O O Hf Hf O O O O O O O O Hf O O Hf O Hf O O O O O Hf O O Hf O O O O O Hf O O O O Hf O Hf O O O Hf O La O O Lu O O O La O Lu", "tags": "1110001010101101001111000100110001011100111010110101001111011100011100002121211222111211111221211111222121112222222222212111111221222111211212221111111111", "positions_angstrom": [[7.356, 0.718, 9.729], [1.217, 7.993, 9.606], [8.056, 8.127, 12.29], [3.056, 2.138, 5.344], [9.836, 2.84, 7.637], [6.588, 8.017, 8.593], [0.482, 6.581, 9.892], [6.633, 6.939, 7.389], [2.773, 8.245, 9.341], [5.746, 5.693, 6.901], [7.405, 5.102, 13.514], [9.728, 3.36, 6.082], [9.294, 9.729, 10.533], [0.96, 3.215, 12.012], [7.892, 8.933, 8.439], [2.503, 1.077, 11.462], [4.562, 0.267, 6.511], [6.863, 2.815, 7.577], [6.843, 7.189, 11.629], [2.503, 3.515, 10.238], [6.625, 1.772, 12.112], [6.604, 7.345, 10.044], [1.737, 2.535, 6.178], [1.404, 1.349, 7.254], [3.181, 6.99, 6.757], [1.987, 4.45, 11.476], [0.522, 5.616, 8.586], [4.098, 9.515, 7.378], [9.491, 8.477, 11.523], [3.678, 9.417, 12.974], [2.936, 9.624, 8.529], [5.341, 8.984, 8.267], [10.031, 4.957, 6.207], [1.248, 5.786, 11.054], [1.696, 6.51, 6.356], [1.647, 2.196, 10.787], [3.656, 8.245, 10.659], [0.146, 8.881, 12.557], [3.284, 7.019, 8.391], [5.412, 4.876, 8.263], [6.881, 2.157, 13.694], [0.518, 1.72, 9.747], [7.094, 5.64, 11.971], [1.871, 3.975, 6.946], [6.906, 6.404, 14.358], [6.883, 3.196, 5.982], [0.351, 9.299, 14.17], [3.084, 4.743, 14.234], [3.531, 8.483, 6.255], [2.89, 3.162, 14.538], [0.426, 2.668, 5.222], [4.549, 9.108, 11.677], [5.512, 3.273, 8.377], [0.095, 1.511, 8.209], [3.059, 4.848, 12.578], [9.623, 7.111, 10.599], [1.785, 5.48, 14.883], [8.943, 4.809, 13.862], [6.562, 4.777, 5.852], [5.21, 10.438, 11.001], [8.399, 1.876, 14.126], [8.494, 10.202, 9.216], [9.449, 0.382, 8.111], [4.343, 6.039, 6.177], [8.344, 2.953, 5.374], [6.161, 1.256, 10.667], [5.529, 2.531, 9.843], [5.58, 7.974, 12.296], [0.892, 5.282, 7.047], [4.426, 1.811, 6.135], [4.299, 2.592, 7.558], [5.72, 2.302, 5.287], [7.133, 2.049, 21.927], [0.144, 3.068, 18.198], [1.88, 0.905, 22.346], [1.658, 0.397, 16.732], [3.632, 2.056, 21.926], [3.528, 0.156, 16.03], [8.9, 0.516, 17.132], [1.877, 6.159, 22.354], [0.129, 3.309, 20.348], [8.88, 8.598, 22.296], [1.757, 4.466, 18.669], [1.909, 7.178, 18.531], [1.82, 5.788, 16.928], [5.384, 0.905, 22.35], [6.511, 3.76, 13.783], [5.509, 8.889, 15.167], [7.242, 1.615, 16.737], [7.042, 3.077, 18.156], [8.793, 9.723, 18.732], [0.127, 5.834, 20.539], [3.627, 7.309, 21.924], [3.649, 3.246, 18.252], [8.88, 9.966, 20.817], [5.585, 0.367, 16.412], [7.12, 8.337, 18.239], [3.429, 7.265, 16.554], [7.41, 8.287, 14.873], [7.236, 4.482, 16.745], [8.877, 6.157, 22.357], [0.129, 2.052, 21.927], [5.381, 9.97, 20.821], [5.427, 7.166, 18.272], [5.379, 6.161, 22.353], [2.003, 1.988, 17.968], [3.574, 4.606, 16.843], [5.073, 1.971, 17.71], [7.132, 0.584, 20.529], [5.379, 3.347, 22.301], [8.881, 3.344, 22.309], [1.879, 9.972, 20.818], [1.876, 8.6, 22.29], [0.129, 8.56, 20.337], [7.13, 7.306, 21.926], [0.129, 0.587, 20.531], [8.879, 4.716, 20.834], [7.139, 3.306, 20.348], [5.376, 8.601, 22.296], [5.351, 9.724, 18.404], [3.63, 8.561, 20.338], [8.853, 7.155, 18.626], [0.137, 8.232, 18.268], [-0.022, 1.734, 16.529], [8.917, 1.951, 18.552], [8.903, 5.71, 17.16], [9.284, 9.088, 14.686], [7.134, 8.556, 20.34], [3.629, 5.833, 20.541], [0.047, 9.697, 16.918], [3.633, 0.587, 20.534], [5.38, 4.721, 20.831], [1.882, 3.346, 22.301], [5.422, 4.34, 18.726], [0.969, 0.35, 14.47], [8.914, 4.445, 18.722], [0.128, 7.308, 21.923], [2.067, 9.745, 18.482], [3.681, 8.3, 18.255], [8.878, 0.9, 22.347], [7.378, 9.647, 16.582], [7.132, 5.833, 20.54], [1.877, 4.719, 20.83], [3.632, 3.309, 20.344], [10.327, 3.104, 14.389], [-0.003, 4.361, 16.65], [7.473, 7.142, 16.569], [3.59, 7.858, 14.497], [5.733, 1.293, 14.527], [1.56, 8.413, 14.748], [4.346, 5.723, 14.563], [3.304, 1.117, 13.616], [0.053, 6.876, 16.769], [5.421, 5.759, 16.535]]}, "run_times": ["melt and quench of 2 cells with the learned potential PET-MAD, 64 runs (154 atoms): 2,233 to 4,545 s each on 4 vCPUs (AMD EPYC, Intel Xeon).", "r²SCAN relaxation, 128 runs (154 atoms): 103 to 852 s each on 16 vCPUs (AMD EPYC, Intel Xeon).", "HSE06 single point, 4 runs (154 atoms): 422 to 694 s each on 16 vCPUs (AMD EPYC)."]}